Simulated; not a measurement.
{"formula": "AlN", "space_group": "P4_2/mnm", "property": "point defect", "of": {"defect": "Be on Al's site"}, "method": {"name": "r²SCAN supercell at one k-point, searched from several starting structures in PBEsol, corrected for its size, and set against HSE06's band edges", "program": "VASP 6.6.1, with our DFT code for the band edges and the permittivity, and pydefect 0.10.1 for the correction", "known_error": "Twenty-four acceptors' levels were 0.26 eV from measured ones on average, and mostly too deep, and localised holes were up to 0.8 eV too deep; formation energies were 0.5 eV off for Schottky and Frenkel pairs, nearly all in halides, and a like calculation of neutral oxygen vacancies was 0.8 eV off."}, "notes": ["Charges from +1 to −1 were calculated, in a supercell of 64 atoms whose images lie 9.7 Å apart. There, at one mean-value k-point, away from Γ, VASP relaxed ten defect structures with PBEsol, and then, with r²SCAN, the best at each charge that the defect held. A relaxation stops, often at its first step in the second functional, once it is predicted to gain under 4 meV more in the first or 8 meV in the second, and that gain is counted. One that runs out of steps may have up to 50 meV left. The size correction (after Kumagai and Oba) uses a static permittivity of 6.9 to 8.3 by axis.", "The remaining notes are on the crystal's structure and ground state.", "The gap in r²SCAN is typically 20 to 30% too narrow, by our tests."], "caution": "Some of these results are doubtful; see the notes after them.", "values": {"host_band_gap_eV": 5.2, "stable_charges": [0, -1], "further_charges_may_be_stable": true, "transition_levels": [{"charges": "0/-1", "above_valence_band_eV": 1.54, "below_conduction_band_eV": 3.66, "kind": "hole localised at the defect"}], "formation_energy_with_fermi_level_at_valence_band_top_eV": {"0": 2.28, "-1": 3.82}, "formation_energy_with_fermi_level_in_mid_gap_eV": 1.22, "growth_for_these_energies": {"favours_the_defect": "most", "chemical_potentials_from_elements_at_0_K_eV": {"Be": -1.34, "Al": -2.17}, "in_equilibrium_with": ["N₂ gas at 1000 K and 1 bar", "solid Be₃N₂ from the Materials Project"]}, "unpaired_electrons": {"0": 1, "-1": 0}, "capture_of_a_carrier": {"charge_before": 0, "captures": "electron", "zero_phonon_line_eV": 3.66, "relaxation_energy_eV": 1.03, "mean_phonon_energy_meV": 67, "huang_rhys_factor": 15.4, "classical_barrier_to_nonradiative_capture_eV": 1.67, "emission_peak_if_radiative_eV": 2.63, "emission_width_at_300_K_eV": 0.67}}, "structure": {"cell": {"a": 5.286, "c": 3.1}, "sites": [["Al", "4f", 0.1768, 0.1768, 0], ["N", "4g", 0.1848, 0.8152, 0]], "relaxed_in": "r²SCAN", "starting_structure": "a calculated one from the Open Quantum Materials Database"}, "ground_state": {"method": "r²SCAN", "program": "our DFT code", "energy_above_hull_meV_per_atom": 33, "magnetic_order": "none"}, "notes_on_the_results": {"notes": ["Aligned by the mean electrostatic potential, HSE06's valence-band top lies 0.66 eV below r²SCAN's, and its conduction-band bottom 0.04 eV above r²SCAN's, whose gap is 4.51 eV with the supercell's settings. Unless it is said below, a deep level stays put while those edges move, so its depth changes by that edge's shift.", "At the level (0/−1) the hole is localised on a single N (one with 3 Al and 1 Be neighbours). Its energy is taken from the orbital that it empties, in the distorted cell with that orbital filled, since r²SCAN would spread it out, and moves with the valence-band top from r²SCAN to HSE06. It isn't known whether the defect can turn positive, since no starting structure put a second hole into the first one's distortion.", "At a charge of −1, it has 4 N at 1.80 to 1.87 Å, where Al had 4 N at 1.86 to 1.91 Å. At a charge of 0 the defect has the localised hole. 70% of its orbital is on one N. The N's 3 bonds to Al, of 1.84 to 1.87 Å, lengthen by 0.02 Å, and its bond to Be, of 1.87 Å, lengthens by 0.70 Å. The N moves 0.37 Å relative to those neighbours.", "At a charge of 0 the defect can capture an electron from the conduction-band bottom, which frees 3.66 eV. The atoms then move, by 1.9 amu^½ Å in mass-weighted distance, and give 1.03 eV to phonons, so the emission peaks at 2.63 eV. Of that relaxation, 0.23 eV is the correction for the cell's size, mostly for the ions' polarisation beyond it. The motion and its forces are only those within the cell. By the forces that set off that motion, the phonons' mean energy is 67 meV, and so the Huang–Rhys factor is 15. That makes the band 0.62 eV wide at half its height in the cold, and 0.67 eV at 300 K. The two states' parabolas cross 1.7 eV up, which is the classical barrier to capture without light. Any error in HSE06's gap passes into these energies. Stiff modes rule the phonons' mean energy, so the Huang–Rhys factor is a lower bound. In our tests in GaN, this method's emission peaks were 0.15 to 0.9 eV too low.", "N₂ is taken as no richer than at 1000 K and 1 bar, and all else is at 0 K. With the Fermi level less than 1.38 eV below the conduction-band bottom its energy is below zero, so it would form until it had pushed the Fermi level back.", "Only the nearest neighbours are listed, so longer bonds may be left out. HSE06 often makes so wide a gap too narrow, by a few tenths of an eV or, in the widest, by over 2 eV, so levels may lie further from one edge or both than is given, and one just inside the true gap may be missed. The edges' error also passes into the formation energies of charged states, and of those with a shallow or localised carrier.", "The remaining notes are on the crystal's structure and ground state.", "The crystal lies 33 meV per atom above another structure of this formula, a measured one (COD 9008860) in space group P6_3mc."]}, "run_times": {"this_property": ["Our DFT code, r²SCAN single point (8 atoms, 90 k-points): 4 s on 4 vCPUs (AMD EPYC).", "Our DFT code, HSE06 single point with band energies (8 atoms, 54 k-points, bands at 1 k-point): 7 s on 16 vCPUs (AMD EPYC).", "Our DFT code, r²SCAN single point with band energies (8 atoms, 250 k-points, bands at 4 k-points): 5 s on 4 vCPUs (AMD EPYC).", "Our DFT code, r²SCAN DFPT Γ-point phonons, permittivity and Born charges with their ground state (8 atoms, 90 k-points, further k-points of its own for the field's response): 16 s on 4 vCPUs (AMD EPYC).", "pydefect, finite-size charge corrections, 14 runs: 2 to 3 s each on 4 vCPUs (AMD EPYC), summing to 32 s.", "Its runs, timed or not, include those on the perfect crystal, and any on an element, but not those behind its hull of competing phases."]}}